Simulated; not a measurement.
{"formula": "C12H10N2O4SZn", "space_group": "C2/c", "property": "spin–orbit splittings at the band edges", "method": {"name": "r²SCAN with spin–orbit coupling", "program": "dft", "known_error": "In our tests on 11 semiconductors with no atom heavier than tellurium, r²SCAN's split-off energies were typically 5% under the measured ones (in Carrier and Wei, arXiv:cond-mat/0403409), while its gaps are usually too narrow, and its spin splittings have had only one test against measurement (Sakano et al., arXiv:1205.3005)."}, "notes": ["The bands, and so the gap, were made self-consistent with spin–orbit coupling, with no atom moved.", "The crystal has an inversion, which with time reversal keeps every level twofold, so no band's spins are split.", "Coordinates of k are in the reciprocal axes of the conventional cell.", "The remaining notes are on the crystal's structure and ground state.", "The gap in r²SCAN+rVV10 is typically 20 to 30% too narrow, by our tests."], "values": {"r²SCAN_gap_without_the_coupling_eV": 2.52, "r²SCAN_gap_with_the_coupling_eV": 2.52, "valence_top_at": "near k = (0.5, 0.44, −0.48)", "conduction_bottom_at": "near k = (0.5, 0.44, −0.48)", "valence_spin_splitting_meV": 0, "valence_spin_splitting_coefficient_α_eV_Å": 0, "conduction_spin_splitting_meV": 0, "conduction_spin_splitting_coefficient_α_eV_Å": 0}, "structure": {"cell": {"a": 4.86, "b": 15.242, "c": 16.127, "beta": 95.12}, "sites": [["N", "8f", 0.1329, 0.1046, 0.1571], ["H", "8f", -0.0008, 0.2122, 0.8627], ["H", "8f", 0.0831, 0.0006, 0.0754], ["H", "8f", 0.1285, 0.433, 0.0291], ["H", "8f", 0.1729, 0.3197, 0.4325], ["H", "8f", 0.2025, 0.2162, 0.2299], ["Zn", "4e", 0, 0.0336, 0.25], ["C", "8f", 0.0257, 0.3188, 0.9532], ["C", "8f", 0.0858, 0.2757, 0.8802], ["C", "8f", 0.1593, 0.3989, 0.9716], ["C", "8f", 0.167, 0.2848, 0.4911], ["C", "8f", 0.177, 0.0648, 0.0851], ["C", "8f", 0.2543, 0.3159, 0.8275], ["O", "8f", 0.183, 0.3662, 0.3074], ["O", "8f", 0.1712, 0.4767, 0.1988], ["S", "4e", 0, 0.4179, 0.25]], "relaxed_in": "r²SCAN+rVV10", "starting_structure": "a measured one from the Crystallography Open Database"}, "ground_state": {"method": "r²SCAN+rVV10", "program": "dft", "energy_above_hull_meV_per_atom": 241, "magnetic_order": "none"}, "notes_on_the_results": {"notes": ["Without the coupling, neither edge is a threefold level that lies clear of the other bands, so no split-off energy is given."]}, "run_times": {"this_property": ["r²SCAN single point, 2 runs (60 atoms): 8 s (20 k-points) and 18 s (80 k-points) on 16 vCPUs (AMD EPYC).", "r²SCAN single point with band energies, 2 runs (60 atoms, 20 k-points): 10 s (bands at 8 k-points) and 13 s (bands at 36 k-points) on 16 vCPUs (AMD EPYC).", "r²SCAN+SOC single point with band energies (60 atoms, 20 k-points, with a search for the band edges over many further k-points): 36 s on 16 vCPUs (AMD EPYC).", "Together these used 23 vCPU-minutes."]}}